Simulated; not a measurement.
{"formula": "RbCl", "space_group": "Fm-3m", "property": "Bader charges", "method": {"name": "r²SCAN+rVV10, with Bader's analysis of the density", "program": "our DFT code", "known_error": "In our tests on over 100 crystals, our DFT code's and VASP's mean charges of an element differed by 0.01 e in the median, and by about 0.3 e at most, in perchlorates, where our DFT code's match a calculation with all the electrons."}, "notes": ["A Bader charge is not an oxidation state: in a salt it's usually smaller, and in an alloy it also counts how the atoms share the space.", "Our own script averages the atoms' charges, and gives any maximum of the density on a bond between two like atoms of a non-metal or metalloid to those atoms.", "The remaining notes are on the crystal's structure and ground state.", "The gap of a halide in r²SCAN+rVV10 is typically 25 to 35% too narrow, by our tests."], "structure": {"cell": {"a": 6.547}, "sites": [["Rb", "4a", 0, 0, 0], ["Cl", "4b", 0.5, 0.5, 0.5]], "relaxed_in": "r²SCAN+rVV10", "starting_structure": "a measured one from the Crystallography Open Database"}, "values": {"mean_charges_e": {"Rb": 0.85, "Cl": -0.85}, "mean_basin_volumes_Å3": {"Rb": 28.9, "Cl": 39.9}}, "ground_state": {"method": "r²SCAN+rVV10", "program": "our DFT code", "energy_above_hull_meV_per_atom": 0, "magnetic_order": "none"}, "notes_on_the_results": {"notes": ["The basins leave out 2% of the cell, where the density is under 0.001 electrons per bohr³."]}, "run_times": {"this_property": ["Our DFT code, r²SCAN+rVV10 single point with Bader charges (2 atoms, 8×8×8 k-mesh): 3 s on 4 vCPUs (AMD EPYC)."]}}